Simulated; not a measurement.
{"formula": "Mn3C", "space_group": "Cmcm", "property": "magnetocrystalline anisotropy and orbital moments", "method": {"name": "r²SCAN with spin–orbit coupling, in the projected form, by second variation, summed by tetrahedra, without the spins' canting", "program": "dft", "known_error": "On 20 ferromagnetic metals in our tests, given their measured structures and orders, it had the measured easy direction for 16 and the anisotropy constant within a factor of two for 10, but another order can reverse its sign. r²SCAN has no unique form for spins that can tilt. On 60 random magnets with small cells, in the DFT code but with smearing, older PAW data and coarser k-meshes, the spin–orbit part in its multicollinear form, which we trust less, differed from the projected form's by a median of 21%, and had the other sign for 6."}, "notes": ["The anisotropy field is 2K/M, the magnetic hardness is √(K/μ₀M²), and the bound on the energy product is for a coercivity as large as that field.", "The anisotropy is for 0 K, and includes the dipolar energy. We haven't tested the orbital moments against measurements.", "The remaining notes are on the crystal's structure and ground state.", "r²SCAN can give a metal moments that are too large, or that the real one lacks, and can choose the wrong order.", "r²SCAN's large moments on Mn made several metals' volumes over 5% too large in our tests."], "caution": "The crystal's structure or ground state is in some doubt; see the notes after the results.", "values": {"anisotropy_constant_MJ_per_m3": 0.089, "anisotropy_energy_meV_per_magnetic_atom": 0.0079, "easy_axis": "c", "hard_axis": "b", "direction_is_clear_of_the_k_point_error": true, "anisotropy_field_T": 0.36, "magnetic_hardness_parameter": 0.54, "bound_on_the_energy_product_kJ_per_m3": 77, "spin_magnetisation_T": 0.62, "orbital_moments_μB": {"spins along c": {"Mn1": 0.004, "Mn2": 0.01, "C": -0.002}, "spins along a": {"Mn1": 0.011, "Mn2": 0.006, "C": -0.001}}}, "structure": {"cell": {"a": 2.848, "b": 8.695, "c": 6.871}, "sites": [["Mn", "4c", 0, 0.0878, 0.25], ["Mn", "8f", 0, 0.3606, 0.0673], ["C", "4c", 0, 0.7589, 0.25]], "relaxed_in": "r²SCAN", "starting_structure": "a calculated one from the Alexandria database"}, "ground_state": {"method": "r²SCAN", "program": "dft", "energy_above_hull_meV_per_atom": 137, "magnetic_order": "ferrimagnetic"}, "notes_on_the_results": {"notes": ["In the calculated order, spins are opposed in all of the Mn2–Mn2 pairs at 2.51 Å and in all at 2.57 Å. An element's sites are numbered as they come in the structure. The real crystal's pattern can be another.", "Spin–orbit coupling is added to the collinear state by second variation. In r²SCAN the spin moments within atomic spheres are Mn1 2.74; Mn2 2.46 and −3.10; C −0.09 μB.", "The easiest direction is c. Spins along a cost 0.0079 meV per magnetic atom more, and along b, the hardest, 0.0571. The barrier between the first two is K = 0.089 MJ/m³, to within about 0.030 from the k-points and how they are summed.", "In meV per magnetic atom, the energy along a less that along c is made of +0.066 from spin–orbit coupling in second variation with smearing, −0.002 from removing the smearing and −0.056 from the dipolar fields between the atoms (without a sample's shape). Half the change in each element's spin–orbit energy is Mn +0.066, C −0.001. That splits what two elements cause together equally between them, and would add up to the first part if second order were exact.", "Orbital moments are means over a site's atoms, projected on orthogonalised (Löwdin) atomic orbitals, in second variation, and positive where parallel to the atom's spin.", "The dipolar part is summed over the spin density of the run without spin–orbit coupling. It leaves out each atom's field on itself, taking an atom to be all the points that lie nearest to it. With touching spheres as the atoms, it would be −0.053 meV per magnetic atom, in place of −0.056.", "In its projected form, r²SCAN sees the spin density only along the direction that is being tested, so a tilt of the spins away from that direction has no exchange field. Symmetry lets the spins cant when they lie along some of these directions. The projected form leaves out the energy of that canting, which can exceed the whole anisotropy, and reverse its sign.", "The finest k-mesh has 5,184 points. The directions' energies are summed on it by tetrahedra, which have no smearing but converge more slowly with the k-mesh. The density, the spin and orbital moments and the elements' shares have a Gaussian smearing of 0.1 eV. The PAW data and the cutoff, of 528 eV, are the defaults of the DFT code.", "The remaining notes are on the crystal's structure and ground state.", "A non-collinear magnetic order, of which none was calculated, is likely to be lower.", "In its magnetic order, a distortion shifts atoms by up to 0.07 Å, which is averaged out in the structure that is given."]}, "run_times": {"this_property": ["r²SCAN single point (8 atoms, 648 k-points, spin-polarised): 68 s on 4 vCPUs (Intel Xeon).", "NumPy and SciPy, dipolar sum over the spin density: 6 s on 4 vCPUs (Intel Xeon).", "r²SCAN single point with force-theorem magnetic anisotropy, continued from the converged state (8 atoms, 648 k-points, 5,184-point k-mesh for the non-self-consistent bands, spin-polarised): 12 min on 4 vCPUs (Intel Xeon).", "Together these used 52 vCPU-minutes."]}}